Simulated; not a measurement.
{"formula": "CuGePS", "space_group": "R3m", "property": "quasiparticle band gap", "method": {"name": "G₀W₀ from HSE06 with the DFT code's correction for the incomplete basis, without phonons or spin–orbit coupling", "program": "The DFT code, with the basis correction from", "known_error": "In our tests on 40 compounds of Cu, G₀W₀ from HSE06 with the basis correction and the self-energy's diagonal alone missed 27 measured band gaps by 0.2 eV on average (by 5% in the median) and by 0.9 at worst, and was too wide in 20 and too narrow in 7. It lay from 0.15 eV above to 0.96 eV above the 13 measured optical gaps, which excitons can lower, and differed from them by 14% in the median. Spin–orbit coupling was included in 1 of those tests."}, "notes": ["Coordinates of k are in the reciprocal axes of the conventional cell.", "The remaining notes are on the crystal's structure and ground state.", "r²SCAN puts Cu's and Ag's filled d levels too high, so such a compound's gap is typically 0.6 to 1.1 eV too narrow, and can close."], "caution": "Some of these results are doubtful; see the notes after them.", "structure": {"cell": {"a": 3.747, "c": 18.463}, "sites": [["Cu", "3a", 0, 0, 0], ["Ge", "3a", 0, 0, 0.4928], ["P", "3a", 0, 0, 0.8798], ["S", "3a", 0, 0, 0.3731]], "relaxed_in": "r²SCAN", "starting_structure": "a calculated one, made by putting other elements into a structure from the Materials Project or the Crystallography Open Database and relaxing it with the learned potential PET-OMat"}, "values": {"band_gap_eV": 0.87, "gap_type": "indirect, but nearly direct", "valence_top_at": "Γ", "conduction_bottom_at": "zone-boundary point k = (0, 0.5, 1)", "least_direct_gap_eV": 0.88, "least_direct_gap_at": "Γ", "numerical_error_eV": 0.25, "quasiparticle_weight_at_valence_top": 0.75, "quasiparticle_weight_at_conduction_bottom": 0.76, "gap_between_the_same_states_in_HSE06_eV": 0.64, "gap_between_the_same_states_with_bare_exchange_eV": null}, "ground_state": {"method": "r²SCAN", "program": "dft", "energy_above_hull_meV_per_atom": 0, "band_gap_eV": 0.0, "magnetic_order": "none"}, "notes_on_the_results": {"notes": ["Other k-points, in another valley or along a flat band, lie so near an edge in energy that whether the gap is direct is too close to tell. Taken at face value, the conduction band is 0.01 eV higher at Γ than at the zone-boundary point k = (0, 0.5, 1).", "On 196 k-points, with the screening and the empty bands cut off at 100 eV, G₀W₀'s gap is an unconverged 0.44 eV between the final edge states. Extrapolating the mesh, from 64 and 196 points, changes that by +0.03 eV. The DFT code's own correction for the incomplete basis, taken from two further runs on that finer mesh, one without it and one with it and with the program's own choice of bands and screening cutoff, changes it by +0.39 eV. An edge lies between the mesh's points, where the correction is interpolated. The numerical error is about ±0.25 eV, mostly from the basis. The basis's share of that error isn't measured for this crystal, but is taken as 40% of the correction, and at least 0.25 eV.", "An edge lies at a k-point that only the coarser mesh has, so the gap with bare exchange isn't given.", "The compact d levels of Cu converge very slowly with the basis in GW, so where they form a band edge, the gap rests on the DFT code's correction for that basis, and may be off by a few tenths of an eV.", "As is usual, this G₀W₀ takes only the self-energy's diagonal, and linearises the quasiparticle equation. The weights Z are from the runs without the basis correction.", "The DFT code gives the quasiparticle levels and their correction for the basis, and our own scripts extrapolate them in k-points and interpolate them onto a denser mesh of k-points."]}, "run_times": {"this_property": ["G₀W₀@HSE06 quasiparticle energies with their ground state (4 atoms, 64 k-points, 192 bands, 100 eV screening cutoff): 25 s on 4 vCPUs (AMD EPYC).", "G₀W₀@HSE06 quasiparticle energies with their ground state (4 atoms, 196 k-points, 192 bands, 100 eV screening cutoff): 25 s on 16 vCPUs (AMD EPYC).", "r²SCAN single point with band energies (4 atoms, 784 k-points, bands at 32 k-points): 10 s on 4 vCPUs (AMD EPYC).", "G₀W₀@HSE06 quasiparticle energies without the basis correction, with their ground state (4 atoms, 196 k-points, 192 bands, 100 eV screening cutoff): 93 s on 4 vCPUs (Intel Xeon).", "G₀W₀@HSE06 quasiparticle energies with the basis correction, with their ground state (4 atoms, 196 k-points, 131 bands, 100 eV screening cutoff): 1.8 min on 4 vCPUs (Intel Xeon).", "Together these used 22 vCPU-minutes."]}}